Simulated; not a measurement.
{"title": "Y dissolved in TiB₂", "series": ["Guests in TiB₂, on the Ti site", "Y in conducting borides, oxides and phosphides, on a metal's site"], "method": "Plane-wave PAW DFT in our DFT code, in a neutral periodic cell of the ideal crystal, of fixed size, at 0 K, with no zero-point energy or spin–orbit coupling. The learned potential PET-OMat-S 1.0 proposed starting structures, and gives none of the values. r²SCAN relaxed them with quicker settings: a 2×2×2 k-mesh, a smearing of 0.2 eV, coarser grids, larger cores for a host's late metals, and plane waves that fade out around 390 eV. r²SCAN's energies are single points at those structures, on a 6×6×5 mesh (interpolated from a coarser one) with that cutoff at 390 eV and a search for lower electronic and magnetic states, and are extrapolated from a smearing of 0.1 eV to none. PBEsol, RPBE and optB86b-vdW gave single points on the coarse mesh, with spin only where r²SCAN has moments and with those structures stretched to each one's own lattice, and take r²SCAN's correction for the mesh.", "definitions": "A solution energy is that of putting one guest atom in the crystal, and is positive where that costs energy. The guest comes from hexagonal close-packed Y. A removed host atom goes to a reservoir at either of two limits. Each is where the host meets that pure element (hexagonal close-packed Ti; α-rhombohedral B) or, if that comes first, where the other element's vacancies cost nothing. Each method has its own limits, which are named as in r²SCAN. These are outer bounds, which ignore antisites, the host's other compounds and any that the guest would form. A relaxation volume is by how much the defect would swell the crystal at a fixed shape (which the bulk modulus also assumes), from the cell's pressure. The strain energy is roughly what that swelling would take off the solution energy, and hasn't been taken off. A route's highest saddle includes the making of any vacancy, and so is its activation energy in equilibrium, along its easiest direction. Routes and sites that aren't listed aren't compared, and may be lower.", "known_errors": "These solution energies haven't been checked against measurements. In compounds, activation energies were on average 51% off the measured ones, and 9 of 10 were too high. That misses our mark for the values. In tests, a final mesh 1.6 times as dense moved 9 solution energies by 0.03 eV on average (0.9% of their size, and 0.06 eV at most). Cells of twice the size moved 15 solution energies by 0.05 eV on average (1.4% of their size, and 0.19 eV at most). VASP in our DFT code's place moved 9 solution energies by 0.01 eV on average (0.3% of their size, and 0.03 eV at most).", "doubts": ["Some of these results are doubtful; see the notes after them."], "host": {"name": "TiB₂", "structure": "AlB₂ type", "space_group": "P6/mmm (191)", "r²SCAN lattice constants, Å": [3.025, 3.025, 3.222], "r²SCAN bulk modulus, GPa": 263, "supercell": "192 sites, at least 12.1 Å from their images", "formation energy, eV per atom": {"r²SCAN": -1.12, "PBEsol": -1.13, "RPBE": -1.04, "optB86b-vdW": -1.1}, "r²SCAN mean Bader charges, e": {"Ti": 1.54, "B": -0.77}, "r²SCAN chemical potentials, in eV from the pure elements'": {"Ti-rich": {"Ti": 0.0, "B": -1.68}, "B-rich": {"Ti": -3.36, "B": 0.0}}}, "sites": {"on the Ti site": {"solution energy, eV": {"against pure Ti": {"r²SCAN": 2.9, "PBEsol": 2.84, "RPBE": 2.7, "optB86b-vdW": 2.68}, "Ti-rich": {"r²SCAN": 2.9, "PBEsol": 2.84, "RPBE": 2.7, "optB86b-vdW": 2.68}, "B-rich": {"r²SCAN": -0.47, "PBEsol": -0.55, "RPBE": -0.4, "optB86b-vdW": -0.61}}, "agreement": "r²SCAN, PBEsol, RPBE and optB86b-vdW put its value against pure Ti from 2.68 to 2.90 eV, a spread of 8% of r²SCAN's value.", "in r²SCAN": {"guest's nearest atoms' distances, Å": {"B": [2.45, 2.45, 2.45, 2.45, 2.45, 2.45, 2.45, 2.45, 2.45, 2.45, 2.45, 2.45], "Ti": [3.04, 3.04, 3.04, 3.04, 3.04, 3.04]}, "guest's Bader charge, e": 1.5, "guest's Bader volume, Å³": 10.9, "guest's moment, μB": 0.0, "relaxation volume, Å³": 10.0, "those distances in the perfect crystal, Å": {"B": [2.38, 2.38, 2.38, 2.38, 2.38, 2.38, 2.38, 2.38, 2.38, 2.38, 2.38, 2.38], "Ti": [3.02, 3.02, 3.02, 3.02, 3.02, 3.02]}, "guest's distance from the site, Å": 0.0, "largest move of a host atom, Å": 0.08, "strain energy of the fixed cell, eV": 0.05, "atoms around the guest (x y z from it, Å)": "B -1.54 0.89 1.68; B 0.00 -1.78 1.68; B -1.54 0.89 -1.68; B 1.54 -0.89 1.68; B 0.00 1.78 1.68; B -1.54 -0.89 1.68; B 0.00 -1.78 -1.68; B 1.54 -0.89 -1.68; B -1.54 -0.89 -1.68; B 1.54 0.89 -1.68; B 0.00 1.78 -1.68; B 1.54 0.89 1.68; Ti 1.52 2.63 0.00; Ti -1.52 -2.63 0.00; Ti -3.04 0.00 0.00; Ti -1.52 2.63 0.00; Ti 1.52 -2.63 0.00; Ti 3.04 0.00 0.00; Ti 0.00 0.00 3.26; Ti 0.00 0.00 -3.26"}}}, "compared": {"Ti-rich": {"each route's highest saddle over the guest on its lowest site, eV": {"by Ti vacancies": {"r²SCAN": 11.13, "PBEsol": 11.69, "RPBE": 10.59, "optB86b-vdW": 11.13}}}, "B-rich": {"each route's highest saddle over the guest on its lowest site, eV": {"by Ti vacancies": {"r²SCAN": 7.77, "PBEsol": 8.3, "RPBE": 7.48, "optB86b-vdW": 7.84}}}}, "notes_on_the_results": {"doubts": ["The route by Ti vacancies has doubts, which its own record lists."]}, "run_times": ["r²SCAN relaxation of the perfect supercell, in our DFT code (192 atoms): 76 s on 16 vCPUs (AMD EPYC).", "r²SCAN single points at the full cutoff, on the fine mesh with a search for lower electronic states, and on the coarse mesh, in our DFT code (192 atoms): 831 s on 16 vCPUs (Intel Xeon).", "single points in PBEsol, RPBE, optB86b-vdW, in our DFT code (192 atoms): 170 s on 8 vCPUs (AMD EPYC).", "relaxations of a reference crystal or molecule in each functional, in our DFT code, 8 runs (2 to 36 atoms): 6 to 49 s each on 8 vCPUs (AMD EPYC, Intel Xeon).", "a search for single sites' forms with the learned potential PET-OMat-S 1.0, which only proposes structures (192 atoms): 116 s on 4 vCPUs (AMD EPYC).", "r²SCAN relaxations of one site, in our DFT code (192 atoms): 97 s on 8 vCPUs (AMD EPYC 9755).", "r²SCAN single points at the full cutoff, on the fine mesh with a search for lower electronic states, and on the coarse mesh, in our DFT code (192 atoms): 31 s on one H100.", "single points in PBEsol, RPBE, optB86b-vdW, in our DFT code (192 atoms): 12 s on one H100."]}